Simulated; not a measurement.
{"formula": "Co(C2H8N2)(C2O4)", "space_group": "P-1", "property": "band gap and magnetic moments under pressure", "method": {"name": "r²SCAN+rVV10, from cells of slightly less and more volume with the shape and atoms relaxed, at 0 K", "program": "dft", "known_error": "In our tests of r²SCAN on nine mostly stiff crystals without moments, the gap's dE/d ln V was on average 1.0 eV from the measured one and its dE/dP 7 meV per GPa, though a soft crystal's error per GPa can be many times that, and those tests say nothing of a magnet's slopes."}, "notes": ["Its molecules, chains or layers are only weakly bound to one another, so the modulus, and any slope per GPa, is rough.", "The remaining notes are on the crystal's structure and ground state.", "Without a U, the gap in r²SCAN+rVV10 of a compound with moments on an open d shell can be several times too narrow.", "r²SCAN+rVV10 can choose the wrong magnetic order, or give one to a crystal that really has none."], "caution": "Some of these results are doubtful; see the notes after them.", "values": {"gap_slope_with_pressure_meV_per_GPa": -18.9, "gap_slope_with_log_volume_eV": 0.51, "least_direct_gap_slope_with_log_volume_eV": 0.49, "log_moment_slope_with_log_volume": -0.01, "hydrostatic_bulk_modulus_GPa": 27.1}, "structure": {"cell": {"a": 5.409, "b": 5.468, "c": 5.745, "alpha": 105.33, "beta": 94.31, "gamma": 101.52}, "sites": [["N", "2i", 0.3023, 0.1369, 0.2997], ["H", "2i", 0.2245, 0.8592, 0.4902], ["H", "2i", 0.2514, 0.2725, 0.4353], ["H", "2i", 0.4218, 0.7884, 0.2599], ["H", "2i", 0.4575, 0.2323, 0.2418], ["Co", "1a", 0, 0, 0], ["C", "2i", 0.0974, 0.493, 0.9083], ["C", "2i", 0.3817, 0.9427, 0.4061], ["O", "2i", 0.1632, 0.6895, 0.8332], ["O", "2i", 0.1752, 0.2869, 0.847]], "relaxed_in": "r²SCAN+rVV10", "starting_structure": "a measured one from the Crystallography Open Database"}, "ground_state": {"method": "r²SCAN+rVV10", "program": "dft", "energy_above_hull_meV_per_atom": 104, "band_gap_eV": 1.85, "magnetic_order": "antiferromagnetic"}, "notes_on_the_results": {"notes": ["With 2% less and more volume (steps of 0.02 in ln V), and the shape and atoms relaxed, in the same magnetic order, the pressure changes by +0.58 and −0.51 GPa, which is a bulk modulus of 27.1 GPa. Each 1% of volume changes a by 0.42%, b by 0.12% and c by 0.22%, and the angles too.", "The r²SCAN+rVV10 gap changes by −10 meV when squeezed and by +10 meV when stretched, so dE/d ln V is 0.51 eV and dE/dP is −18.9 meV per GPa.", "The least direct gap changes by −10 meV when squeezed and by +10 meV when stretched, so its dE/d ln V is 0.49 eV and its dE/dP is −18.1 meV per GPa.", "The integral of the spin density's size, which is 0.16 μB per atom, changes by +0.01% when squeezed and by −0.02% when stretched, so d ln m/d ln V is −0.01.", "A slope of under 1 eV in the volume is within the method's error, so even its sign is unsure.", "The remaining notes are on the crystal's structure and ground state.", "The crystal's relaxation began in space group C2/m with 19 atoms in the primitive cell, and didn't keep that symmetry."]}, "run_times": {"this_property": ["r²SCAN+rVV10 relaxation in a fixed cell, 11 runs (38 atoms, 140 k-points, spin-polarised): from 2.0 min (4 steps) to 5.8 min (6 steps) on 16 vCPUs (Intel Xeon), summing to 37 min.", "r²SCAN+rVV10 single point with band energies, 3 runs (38 atoms, 140 k-points, spin-polarised): from 47 s to 2.8 min (both of those: bands at 77 k-points) on 16 vCPUs (Intel Xeon), summing to 4.9 min.", "Together these used 11 vCPU-hours."]}}